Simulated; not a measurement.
{"formula": "Cd(OH)F", "space_group": "P2_12_12_1", "property": "refractive index and optical absorption", "method": {"name": "r²SCAN by independent particles, moved to HSE06's gap, without excitons, local fields, phonons or spin–orbit coupling", "program": "dft", "known_error": "In our tests on 54 crystals with direct gaps over 1.2 eV, it missed the refractive index measured below the gap by 3% on average, while Abbe numbers were about a quarter too high, and absorption near the edge was often only half the measured."}, "notes": ["The onsets share the error of HSE06's gap. In our tests on 31 oxides and halides of Zn, Cd, Ga, In, Ge, Sn or Sb, HSE06's gap was nearly always narrower than the measured one, by 0.55 eV on average.", "The remaining notes are on the crystal's structure and ground state.", "The gap in r²SCAN is typically 20 to 30% too narrow, by our tests."], "values": {"refractive_index_at_long_wavelengths": 1.66, "electronic_permittivity": 2.75, "refractive_index_at_589_nm": 1.68, "refractive_index_at_589_nm_by_polarisation": {"along a": 1.66, "along b": 1.68, "along c": 1.69}, "birefringence_at_long_wavelengths": 0.021, "birefringence_at_589_nm": 0.025, "abbe_number": 45, "onset_of_direct_absorption_at_1_per_μm_eV": 4.61, "onset_above_band_gap_eV": 0.81, "onset_of_direct_absorption_at_10_per_μm_eV": 5.72, "direct_absorption_at_589_nm_per_μm": 0, "efficiency_of_an_ideal_solar_cell_0.5_μm_thick_by_direct_absorption_percent": 0.0}, "structure": {"cell": {"a": 4.815, "b": 5.556, "c": 6.855}, "sites": [["Cd", "4a", 0.2352, 0.0148, 0.1259], ["O", "4a", 0.0108, 0.3751, 0.1217], ["H", "4a", 0.1717, 0.4823, 0.1179], ["F", "4a", 0.0263, 0.3474, 0.6256]], "relaxed_in": "r²SCAN", "starting_structure": "a calculated one from the Open Quantum Materials Database"}, "ground_state": {"method": "r²SCAN", "program": "dft", "energy_above_hull_meV_per_atom": 0, "magnetic_order": "none"}, "notes_on_the_results": {"notes": ["Every transition is moved up by 1.20 eV, which makes the least direct gap 3.87 eV, as in HSE06. The band gap in HSE06 is 3.80 eV, and without phonons nothing is absorbed between the two.", "The transition across r²SCAN's least direct gap, at Γ, is forbidden or nearly so: its Kane energy 2|p|²/m is under 0.01 eV. The first transition at that point whose mean Kane energy is 1 eV or more lies 1.25 eV higher.", "Direct absorption that is under 1 per μm, but can still matter in a thick piece, begins at the least direct gap of 3.87 eV.", "Some polarisation reaches 1 per μm at 4.42 eV, and at 5.04 eV all of them do, a spread of 0.62 eV. By axis, it is first reached at 5.04 eV along a, 4.42 eV along b and 4.69 eV along c.", "Up to 11 eV, the mean ε₂, smoothed by 0.1 eV, has a peak of 2.1 at 10.5 eV."]}, "run_times": {"this_property": ["HSE06 single point with band energies (16 atoms, 54 k-points, bands at 8 k-points): 30 s on 16 vCPUs (Intel Xeon).", "r²SCAN single point with independent-particle optics (16 atoms, 96 k-points, 48-point k-mesh for the optics, 111 bands, k·p interpolation between the k-points): 78 s on 4 vCPUs (Intel Xeon).", "r²SCAN single point with independent-particle optics (16 atoms, 96 k-points, 1 k-point for the optics, 24 empty bands): 28 s on 4 vCPUs (Intel Xeon).", "Together these used 15 vCPU-minutes."]}}